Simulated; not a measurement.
{"formula": "Mn2O3", "space_group": "P-1", "property": "band gap", "method": {"name": "HSE06, without phonons or spin–orbit coupling", "program": "dft", "known_error": "In our tests on 44 magnetic insulators of 3d metals, HSE06 missed the measured gap, mostly an edge of absorption, by 0.7 eV on average, and was usually too wide."}, "notes": ["Whether the gap is direct is judged in the zone of the magnetic cell, which is twice as large as the crystal's primitive cell and folds its bands.", "Excitations within a partly filled d shell can absorb light far below this gap.", "The remaining notes are on the crystal's structure and ground state.", "r²SCAN+U can choose the wrong magnetic order, or give one to a crystal that really has none."], "caution": "The crystal's structure or ground state is in some doubt; see the notes after the results.", "structure": {"cell": {"a": 5.111, "b": 5.231, "c": 5.085, "alpha": 108.73, "beta": 83.49, "gamma": 117.84}, "sites": [["Mn", "1a", 0, 0, 0], ["Mn", "1g", 0, 0.5, 0.5], ["Mn", "2i", 0.3426, 0.1724, 0.5222], ["O", "2i", 0.0405, 0.2228, 0.7489], ["O", "2i", 0.2746, 0.3703, 0.2866], ["O", "2i", 0.3308, 0.8822, 0.6885]], "relaxed_in": "r²SCAN+U (U = 1.7 eV on Mn)", "starting_structure": "a calculated one from the Alexandria database"}, "values": {"band_gap_eV": 2.51, "gap_type": "indirect", "least_direct_gap_eV": 2.64, "sizes_of_the_largest_moments_within_atomic_spheres_μB": {"Mn": 3.4, "O": 0.1}}, "measured": ["Measured: band gap 0.45 eV (ζ, perovskite, direct).", "Measured on Mn2O3 (Pbca): ordered moment 4.2 μB (for Mn, 2 K, neutron powder diffraction).", "Measured on Mn2O3 (Pbca): ordered moment 3.5 μB (for Mn, 2 K, neutron powder diffraction)."], "ground_state": {"method": "r²SCAN+U", "program": "dft", "energy_above_hull_meV_per_atom": 63, "band_gap_eV": 1.18, "magnetic_order": "antiferromagnetic", "kind_of_order_is_decided_in_this_method": false}, "notes_on_the_results": {"notes": ["The remaining notes are on the crystal's structure and ground state.", "The crystal's relaxation moved far from the starting structure.", "The crystal lies 63 meV per atom above another structure of this formula, a measured one (COD 9007520) in space group Pbca."]}, "run_times": {"this_property": ["HSE06 single point with band energies (20 atoms, 32 k-points, bands at 7 k-points, spin-polarised): 1.9 min on 16 vCPUs (Intel Xeon)."]}}